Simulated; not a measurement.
{"formula": "K3Zn2O4", "space_group": "C2/c", "property": "magnetic ground state among collinear orders", "method": {"name": "r²SCAN", "program": "dft", "known_error": "On oxides and halides that come out as metals without a U in our tests, it told rightly whether a magnet has a net moment or is an antiferromagnet in 25 of 44, and gave moments to 32 of 38 that have no magnetic order. Its competing phases and elements may have used any of our builds. Put on one zero, their energies agreed within 0.13 meV per atom in nine of ten, but about one magnetic run in fifty ended in another state."}, "notes": ["The moments are spins alone, and a site's is that within a sphere whose radius is about 0.4 of its atom's shortest bond.", "A label such as O1 counts that element's sites, in the structure's order."], "caution": "Some of these results are doubtful; see the notes after them.", "values": {"magnetic_order": "ferromagnetic", "kind_of_order_is_decided_in_this_method": true, "net_moment_μB_per_formula_unit": 1.0, "magnetisation_T": 0.08, "site_moments_μB": {"Zn": 0.08, "O1": 0.19, "O2": 0.21}, "spin_polarisation_at_fermi_level_percent": -99, "whole_band_gap_of_the_insulating_spin_eV": 3.27, "list_of_orders": [{"order": "parallel spins", "energy_meV_per_magnetic_atom": 0}, {"order": "spins opposed in none of the O1–O2 pairs at 3.26 Å, none at 3.90 Å, none of the O2–O2 pairs at 3.95 Å and all of the O1–O1 pairs at 4.11 Å", "energy_meV_per_magnetic_atom": 4.2}, {"order": "parallel spins on O1 and O2 with the smaller O2 opposed (0.2 μB on only half of the O)", "energy_meV_per_magnetic_atom": 4.4}]}, "structure": {"cell": {"a": 11.632, "b": 8.898, "c": 5.608, "beta": 92.36}, "sites": [["K", "4e", 0, 0.1001, 0.25], ["K", "8f", 0.1152, 0.3587, 0.538], ["Zn", "8f", 0.2091, 0.1163, 0.9261], ["O", "8f", 0.1332, 0.3067, 0.0204], ["O", "8f", 0.1721, 0.0641, 0.5968]], "relaxed_in": "r²SCAN", "starting_structure": "a calculated one from the Alexandria database"}, "ground_state": {"method": "r²SCAN", "program": "dft", "energy_above_hull_meV_per_atom": 53}, "notes_on_the_results": {"notes": ["By their coarse meshes of k-points, the list's energies can be several meV off.", "The polarisation is averaged over about 0.1 eV, and is negative since it favours the minority spin.", "DFT often gives a metal weak moments that the real one lacks, so this one's may not be real.", "This is the lowest state found from 18 collinear starts. The list's distances and energies, per O, are from rougher runs with fewer k-points, on the structure relaxed from parallel spins. With the full k-points, and relaxed only where that promised a gain, the best other state lies 4.3 meV per O higher. The list leaves out further states, from +8.5 up.", "It is a half-metal, with its gap in the majority spin. The crystal's carriers and moments are those of holes in its anions' p bands. A functional without exact exchange spreads such holes too far, and so can a hybrid on the same symmetric structure. A real crystal would probably trap them, on single anions or in bonds between two, and not be a magnetic metal."]}}